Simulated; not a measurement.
{"formula": "Rb2(AsF6)Br", "space_group": "C2/m", "property": "spin–orbit splittings at the band edges", "method": {"name": "r²SCAN with spin–orbit coupling", "program": "dft", "known_error": "In our tests on 11 semiconductors with no atom heavier than tellurium, r²SCAN's split-off energies were typically 5% under the measured ones (in Carrier and Wei, arXiv:cond-mat/0403409), while its gaps are usually too narrow, and its spin splittings have had only one test against measurement (Sakano et al., arXiv:1205.3005)."}, "notes": ["The bands, and so the gap, were made self-consistent with spin–orbit coupling, with no atom moved.", "The crystal has an inversion, which with time reversal keeps every level twofold, so no band's spins are split.", "Coordinates of k are in the reciprocal axes of the conventional cell.", "The remaining notes are on the crystal's structure and ground state.", "The gap of a halide in r²SCAN is typically 25 to 35% too narrow, by our tests."], "structure": {"cell": {"a": 9.827, "b": 5.293, "c": 8.491, "beta": 109.56}, "sites": [["Rb", "4i", 0.2359, 0, 0.7134], ["As", "2a", 0, 0, 0], ["Br", "2d", 0, 0.5, 0.5], ["F", "4i", 0.1221, 0, 0.2046], ["F", "8j", 0.1005, 0.2321, 0.9454]], "relaxed_in": "r²SCAN", "starting_structure": "a calculated one from the Alexandria database"}, "values": {"r²SCAN_gap_without_the_coupling_eV": 3.49, "r²SCAN_gap_with_the_coupling_eV": 3.41, "valence_top_at": "zone-boundary point k = (1, 0, 0)", "conduction_bottom_at": "Γ", "valence_spin_splitting_meV": 0, "valence_spin_splitting_coefficient_α_eV_Å": 0, "conduction_spin_splitting_meV": 0, "conduction_spin_splitting_coefficient_α_eV_Å": 0}, "ground_state": {"method": "r²SCAN", "program": "dft", "energy_above_hull_meV_per_atom": 24, "magnetic_order": "none"}, "notes_on_the_results": {"notes": ["Without the coupling, neither edge is a threefold level that lies clear of the other bands, so no split-off energy is given."]}, "run_times": {"this_property": ["r²SCAN+SOC single point with band energies (10 atoms, 64 k-points, with a search for the band edges over many further k-points): 8 s on 16 vCPUs (AMD EPYC)."]}}